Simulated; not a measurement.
{"formula": "Sc5Ni4Cu", "space_group": "P4/mmm", "property": "Bader charges", "method": {"name": "r²SCAN, with Bader's analysis of the density", "program": "our DFT code", "known_error": "In our tests on over 100 crystals, our DFT code's and VASP's mean charges of an element differed by 0.01 e in the median, and by about 0.3 e at most, in perchlorates, where our DFT code's match a calculation with all the electrons."}, "notes": ["A Bader charge is not an oxidation state: in a salt it's usually smaller, and in an alloy it also counts how the atoms share the space.", "Our own script averages the atoms' charges, and gives any maximum of the density on a bond between two like atoms of a non-metal or metalloid to those atoms.", "Electrons between the atoms, as in an electride, count as an atom's unless the density has a maximum there."], "structure": {"cell": {"a": 3.168, "c": 15.792}, "sites": [["Sc", "1a", 0, 0, 0], ["Sc", "2g", 0, 0, 0.1972], ["Sc", "2g", 0, 0, 0.3945], ["Ni", "2h", 0.5, 0.5, 0.0982], ["Ni", "2h", 0.5, 0.5, 0.2956], ["Cu", "1d", 0.5, 0.5, 0.5]], "relaxed_in": "r²SCAN", "starting_structure": "a calculated one from the Alexandria database"}, "values": {"mean_charges_e": {"Sc": 1.49, "Ni": -1.51, "Cu": -1.37}, "mean_basin_volumes_Å3": {"Sc": 11.0, "Ni": 20.6, "Cu": 21.3}}, "ground_state": {"method": "r²SCAN", "program": "our DFT code", "energy_above_hull_meV_per_atom": 1, "magnetic_order": "none"}, "run_times": {"this_property": ["Our DFT code, r²SCAN single point with Bader charges (10 atoms, 576 k-points): 24 s on 4 vCPUs (AMD EPYC)."]}}